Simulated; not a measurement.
{"formula": "Ba4Ru3PoO12", "space_group": "C2/m", "property": "relaxed structure and formation energy", "method": {"name": "r²SCAN", "program": "our DFT code", "known_error": "On oxides and halides in our tests, it missed measured formation enthalpies by 0.07 eV per atom and volumes by 1% on average."}, "notes": ["A learned potential took the relaxation's first steps, and DFT finished it. No distortion of lower symmetry was looked for, except any that an order of spins or orbitals brings, so the crystal may be unstable against one.", "The values with spin–orbit coupling rest on a further run, with no atom moved and the spins started along c. All the others leave it out. In our tests on six compounds, our DFT code and VASP differed by 0.01 eV per atom on average in the coupling's effect on the formation energy.", "The hull is built from a list of measured and predicted phases of these elements, in the same method. Most of those were relaxed by a learned potential and then loosely by DFT, which in a few left the potential's cell as it was.", "In our tests the cohesive energies of 22 transition metals missed by 0.4 eV per atom on average, and a compound carries its elements' errors in proportion.", "Without spin–orbit coupling, which lowers free atoms of Tl, Pb, Bi and Po, the cohesive energy is too high.", "The density takes Po's mass number as 209.", "A label such as Ba1 counts that element's sites, in the structure's order.", "Nearly all the compounds of Po from which the hull is built are copies of like elements' compounds, so a missing competing phase is likelier than usual.", "Polonium has no stable isotope, so this crystal is radioactive.", "Its gap is called direct or indirect in the zone of the magnetic cell, which is twice as large as the crystal's primitive cell and folds its bands.", "Without spin–orbit coupling, the gap in r²SCAN of a compound of Pb, Bi or Po can be far wider than the real one, as it is in PbTe and Bi₂Te₃.", "The magnetic orders were compared without spin–orbit coupling, which is strong on Ru, and can change which is lowest.", "r²SCAN can choose the wrong magnetic order, or give one to a crystal that really has none."], "caution": "Some of these results are doubtful; see the notes after them.", "structure": {"cell": {"a": 10.211, "b": 5.873, "c": 10.258, "beta": 107.35}, "sites": [["Ba", "4i", 0.2096, 0, 0.647], ["Ba", "4i", 0.3717, 0, 0.1052], ["Ru", "2a", 0, 0, 0], ["Ru", "4i", 0.0975, 0, 0.2574], ["Po", "2d", 0, 0.5, 0.5], ["O", "4i", 0.0994, 0, 0.8553], ["O", "4i", 0.2995, 0, 0.3443], ["O", "8j", 0.0715, 0.2368, 0.3852], ["O", "8j", 0.1225, 0.233, 0.1247]], "relaxed_in": "r²SCAN", "before_relaxation": {"source": "a guess, made by putting other elements into another crystal's structure, with its cell estimated from like compounds, by learned potentials and a fit to DFT's volumes", "space_group": "R-3m", "cell": {"a": 5.866, "c": 29.276}, "sites": [["Ba", "6c", 0, 0, 0.2173], ["Ba", "6c", 0, 0, 0.3693], ["Ru", "3a", 0, 0, 0], ["Ru", "6c", 0, 0, 0.0854], ["Po", "3b", 0, 0, 0.5], ["O", "18h", 0.1545, 0.8455, 0.9574], ["O", "18h", 0.162, 0.838, 0.1227]]}}, "values": {"formation_energy_eV_per_atom": -2.01, "energy_above_hull_meV_per_atom": 13, "cohesive_energy_eV_per_atom": 5.17, "band_gap_eV": 0.42, "gap_is_direct": false, "least_direct_gap_eV": 0.5, "density_g_per_cm3": 7.09, "volume_Å3_per_atom": 14.68, "magnetic_order": "antiferromagnetic", "kind_of_order_is_decided_in_this_method": true, "net_moment_μB_per_formula_unit": 0.0, "formation_energy_with_spin_orbit_eV_per_atom": -1.974, "band_gap_with_spin_orbit_eV": 0.38, "dimensions_of_bonding": 3, "is_polar": false, "nearest_neighbours_Å": {"Ru–O": 1.98, "Po–O": 2.19, "Ba–O": 2.7}, "neighbours": {"Ba1": "11 O at 2.70 to 3.12 Å [1 more O at 3.49 Å]", "Ba2": "12 O at 2.76 to 3.36 Å [BaO₁₂ anticuboctahedron]", "Ru1": "6 O at 2.03 Å and 2 Ru at 2.53 Å [RuO₆ octahedron, angles 84 to 96°]", "Ru2": "6 O (2 at 1.98, 1 at 1.99 and 3 at 2.00 Å) and 1 Ru at 2.53 Å [RuO₆ octahedron, angles 85 to 94°]", "Po": "6 O (2 at 2.19 and 4 at 2.20 Å) [PoO₆ octahedron]", "O1 and O4": "2 Ru at 2.00 to 2.03 Å (78° apart) and 4 Ba at 2.70 to 3.17 Å", "O2": "1 Ru at 1.99 Å, 1 Po at 2.19 Å (Ru–O–Po 161°) and 3 Ba (1 at 2.76 and 2 at 2.94 Å)", "O3": "1 Ru at 1.98 Å, 1 Po at 2.20 Å (Ru–O–Po 168°) and 4 Ba at 2.82 to 3.36 Å"}, "shortest_distances_of_other_pairs_Å": {"Ba–Ru": 3.51, "Ba–Po": 3.68, "Ba–Ba": 3.86}, "lowest_mixture_of_other_formulas": [{"formula": "BaRuO3", "space_group": "P6_3/mmc", "share_of_atoms": 0.75, "formation_energy_eV_per_atom": -2.047, "structure_is_from": "the Materials Project"}, {"formula": "BaPoO3", "space_group": "I4/mcm", "share_of_atoms": 0.25, "formation_energy_eV_per_atom": -1.952, "structure_is_by_analogy": true}], "energy_above_that_mixture_meV_per_atom": 13}, "notes_on_the_results": {"notes": ["The crystal's relaxation began in space group R-3m with 20 atoms in the primitive cell, and didn't keep that symmetry.", "Through its 11 O, Ba1 shares faces with 5 Ba, 3 Ru and 2 Po, edges with 2 Ba, 1 Ru and 1 Po, and corners with 8 Ba and 3 Ru. Through its 12 O, Ba2 shares faces with 7 Ba, 6 Ru and 1 Po, and corners with 8 Ba and 3 Ru. Through its 6 O, Ru1 shares faces with 6 Ba and 2 Ru, and corners with 6 Ba. Through its 6 O, Ru2 shares faces with 6 Ba and 1 Ru, an edge with 1 Ba, and corners with 3 Ba and 3 Po. Through its 6 O, Po shares faces with 6 Ba, edges with 2 Ba, and corners with 6 Ru.", "The formation energy is relative to bcc Ba, hcp Ru, simple cubic Po and O₂ molecules.", "Another structure of this formula, one built by analogy with a form of Ba₄TbRu₃O₁₂, in space group R-3m, lies 4 meV per atom above the crystal, which counts as a tie, and has nearly the same volume.", "Spin–orbit coupling changes the gap by at most a third, and on average narrows the direct gaps by under a third of the least one, so the bands are taken not to be inverted by it. Its band edges weren't searched for again with spin–orbit coupling, so its gap with that may be too wide."]}, "run_times": {"relaxation_and_ground_state": ["The learned potential PET-MAD, first guess at the structure, which DFT may not use (20 atoms): 13 s on 4 vCPUs (AMD EPYC).", "Our DFT code, r²SCAN single point, 7 runs (20 atoms): from 17 s (49 k-points, light settings) to 61 s (49 k-points, spin-polarised, light settings) on 4 vCPUs (Intel Xeon), summing to 4.5 min.", "Our DFT code, r²SCAN single point, 15 runs (spin-polarised): from 10 s (20 atoms, 128 k-points, light settings) to 2.4 min (40 atoms, 72 k-points) on 16 vCPUs, summing to 13 min.", "Our DFT code, r²SCAN relaxation, 4 runs (spin-polarised): from 1.8 min (20 atoms, 64 k-points, 7 steps) to 21 min (40 atoms, 32 k-points, 24 steps) on 16 vCPUs, summing to 31 min.", "Our DFT code, r²SCAN single point with band energies, 3 runs (40 atoms, spin-polarised): from 91 s (24 k-points, bands at 14 k-points) to 4.6 min (72 k-points, bands at 103 k-points) on 16 vCPUs (Intel Xeon), summing to 10 min.", "Our DFT code, r²SCAN+SOC single point with band energies (40 atoms, 24 k-points, bands at 14 k-points): 12 min on 16 vCPUs (Intel Xeon).", "Together these used 18 vCPU-hours."]}}